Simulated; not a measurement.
{"formula": "AmTaN3", "space_group": "Pnma", "property": "electric field gradients and quadrupole couplings", "method": {"name": "r²SCAN", "program": "dft", "known_error": "In our tests on 74 crystals, none a known magnet or with a U, 83 quadrupole couplings lay typically 10% from the measured ones, but small ones can be far off, and in four salts with nearly degenerate d orbitals Fe's Mössbauer splittings were mostly 1.6 to 3 times too large."}, "notes": ["The gradients are for atoms at rest. Vzz is the tensor's principal value of largest size. A coupling is the size of eQVzz/h, for the isotope's tabulated quadrupole moment Q (Stone, IAEA, INDC(NDS)-0833, 2021). A site's number counts its element's sites in the structure's order.", "Spin–orbit coupling is left out, which can move the gradients at and beside Am and Ta. In our tests it moved some heavy elements' by next to nothing, and Bi's in Bi₂Se₃ by over half.", "The gradients are those of the magnetic state, whose order, uneven filling of the orbitals or slight distortion can give a site a gradient or an asymmetry that the structure's symmetry forbids. Where it makes a site's atoms differ, the largest is given. An NQR line leaves out the hyperfine field of that order, which would split it.", "The remaining notes are on the crystal's structure and ground state.", "Nearly all the compounds of Am from which the hull is built are copies of like elements' compounds, so a missing competing phase is likelier than usual.", "A partly filled 5f shell has several states in r²SCAN, and a calculation can end in one that is up to 0.1 eV per atom above the lowest, with another gap and another ranking of the magnetic orders. In our tests, r²SCAN's volumes for metals with moments on americium ran from 4 to 15% too large. In our tests against measurement, r²SCAN bound trivalent americium too weakly, by about 0.8 eV for each Am atom, and tetravalent by 0.4. So it can make americium divalent where it really isn't.", "The ground state's moments on americium are the spins alone, without the orbital moments that spin–orbit coupling brings. In trivalent americium, the usual kind, the orbital moment cancels the spin, so americium may really have no moment.", "DFT can miss strong correlation in the 5f bands of americium, so the real states at the Fermi level may be quite different.", "r²SCAN can give a metal moments that are too large, or that the real one lacks, and can choose the wrong order."], "caution": "Some of these results are doubtful; see the notes after them.", "values": {"sites": {"Am": {"Vzz_1e21_V_per_m2": null}, "Ta": {"Vzz_1e21_V_per_m2": -10.1, "asymmetry": 0.76, "isotope": "181Ta", "quadrupole_coupling_size_MHz": 775, "highest_NQR_line_MHz": 156}, "N1": {"Vzz_1e21_V_per_m2": -2.63, "asymmetry": 0.46, "Vzz_axis": "along b", "isotope": "14N", "quadrupole_coupling_size_MHz": 1.3, "highest_NQR_line_MHz": 1.12}, "N2": {"Vzz_1e21_V_per_m2": 3.02, "asymmetry": 0.96, "Vzz_axis": "at 85° to its shortest bond (to Ta)", "isotope": "14N", "quadrupole_coupling_size_MHz": 1.49, "highest_NQR_line_MHz": 1.48}}}, "structure": {"cell": {"a": 5.676, "b": 7.941, "c": 5.58}, "sites": [["Am", "4c", 0.0418, 0.25, 0.5016], ["Ta", "4a", 0, 0, 0], ["N", "4c", 0.4707, 0.25, 0.5842], ["N", "8d", 0.1836, 0.5392, 0.6825]], "relaxed_in": "r²SCAN", "starting_structure": "a guess, made by putting other elements into another crystal's structure, with its cell estimated from like compounds, by learned potentials and a fit to DFT's volumes"}, "ground_state": {"method": "r²SCAN", "program": "dft", "energy_above_hull_meV_per_atom": 88, "magnetic_order": "ferromagnetic"}, "notes_on_the_results": {"notes": ["In 10²¹ V/m², Vzz comes out as +31.7 (asymmetry 0.92) at Am. That isn't given as a value, since the f shell may be partly filled, and this calculation can't be relied on for which of its orbitals are filled.", "By Löwdin's projections, N1's p orbital along the axis of Vzz holds 1.44 electrons, and the two across it 1.34 each on average; N2's p orbital along the axis of Vzz holds 1.29 electrons, and the two across it 1.40 each on average. These counts move charge from anions to cations, so they compare only between sites with like neighbours, and to about 0.03 electron. In our tests an imbalance of under 0.2 electron followed the gradient poorly.", "At Ta, a coarser mesh of k-points may change the gradient by up to a quarter, or by 0.04 × 10²¹ V/m² where it is small.", "Where the asymmetry is near 1, Vzz's sign and axis say little."]}, "run_times": {"this_property": ["r²SCAN single point with electric field gradients, 2 runs (20 atoms, spin-polarised): 63 s (350 k-points) and 2.2 min (756 k-points) on 16 vCPUs (Intel Xeon).", "r²SCAN single point (20 atoms, 350 k-points, spin-polarised): 69 s on 16 vCPUs (Intel Xeon).", "Together these used 71 vCPU-minutes."]}}